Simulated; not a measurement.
{"formula": "Ge3N4", "space_group": "P6_3/m", "property": "relaxed structure and ground state", "method": {"name": "r²SCAN+rVV10", "program": "dft", "in_general": "The crystal is relaxed with density functional theory in a plane-wave PAW code, using r²SCAN+rVV10, with spin. That is r²SCAN, a meta-GGA functional, with the nonlocal rVV10 term for dispersion forces. DFT starts from a learned potential's guess (PET-MAD or PET-OMat) where that lies near the starting structure, and from the starting structure too where the guess goes far. A few collinear magnetic orders are tried wherever a moment survives, and the relaxation keeps the starting symmetry unless such an order lowers it. All this is at 0 K, for perfectly ordered crystals, without zero-point energy, spin–orbit coupling or a Hubbard U."}, "values": {"volume_Å3_per_atom": 12.26, "density_g_per_cm3": 5.3, "formation_energy_eV_per_atom": -0.226, "cohesive_energy_eV_per_atom": 4.71, "band_gap_eV": 2.69, "least_direct_gap_eV": 2.69, "magnetic_order": "none"}, "structure": {"cell": {"a": 8.028, "c": 3.076}, "sites": [["Ge", "6h", 0.1706, 0.4064, 0.25], ["N", "2c", "1/3", "2/3", 0.25], ["N", "6h", 0.3306, 0.3035, 0.25]], "relaxed_in": "r²SCAN+rVV10", "starting_structure": "a calculated one from the Materials Project", "before_relaxation": {"space_group": "P6_3/m", "cell": {"a": 8.051, "c": 3.084}, "sites": [["Ge", "6h", 0.1709, 0.4063, 0.25], ["N", "2c", "1/3", "2/3", 0.25], ["N", "6h", 0.3304, 0.3031, 0.25]]}}, "notes_on_the_results": {"notes": ["Relaxed Ge₃N₄: space group P6_3/m, 14 atoms in the primitive cell, 12.26 Å³ per atom, 5.30 g/cm³", "Neighbours: Ge has 4 N (3 at 1.83 and 1 at 1.84 Å) [GeN₄ tetrahedron, angles 105 to 114°]. N1 has 3 Ge at 1.83 Å. N2 has 3 Ge (2 at 1.83 and 1 at 1.84 Å). The shortest Ge–Ge distance is 3.08 Å.", "Formation energy: −0.226 eV per atom, from Ge (space group Fd-3m) and N₂ molecules.", "Magnetism: no moments survive from a start with parallel spins.", "Band gap (r²SCAN+rVV10): 2.69 eV, direct, at Γ."]}, "run_times": {"this_calculation": ["r²SCAN+rVV10 single point, 2 runs (14 atoms): 7 s (72 k-points, spin-polarised) and 8 s (300 k-points) on 4 vCPUs (AMD EPYC).", "r²SCAN+rVV10 relaxation (14 atoms, 72 k-points, 5 steps): 17 s on 4 vCPUs (AMD EPYC).", "r²SCAN+rVV10 single point with band energies (14 atoms, 72 k-points, bands at 68 k-points): 8 s on 16 vCPUs (Intel Xeon).", "r²SCAN+rVV10 single point with band energies (14 atoms, 72 k-points, bands at 3 k-points): 5 s on 4 vCPUs (AMD EPYC).", "Together these used 4.6 vCPU-minutes."]}}